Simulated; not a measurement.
{"formula": "MgMn4O8", "space_group": "Imm2", "property": "effective masses", "method": {"name": "r²SCAN+U without spin–orbit coupling or phonons, as the bare bands' conductivity masses, averaged over each edge's carriers at 300 K", "program": "The DFT code and BoltzTraP2 26.3.1", "known_error": "We have no test on magnets, whose masses depend strongly on the functional and the U."}, "notes": ["A carrier's mass is the harmonic mean over directions.", "The distance to the next band is the least at one k-point, among the states within 0.1 eV of the edge.", "The masses are averaged over magnetic domains.", "A density-of-states mass is that of one band with both spins which would hold as many carriers.", "The moments are held in their order, which a real crystal may have lost at 300 K. Another order, even of nearly the same energy, can halve or double a heavy mass.", "These masses can depend strongly on the U, and with the same U two codes differed by a quarter in one of our tests. Real carriers in such a crystal may hop as small polarons, which are left out.", "Coordinates of k are in the reciprocal axes of the conventional cell.", "The remaining notes are on the crystal's structure and ground state.", "In our tests on oxides, the gap in r²SCAN with a U missed measured ones by 0.5 eV on average, and was about as often too wide as too narrow.", "r²SCAN+U can choose the wrong magnetic order, or give one to a crystal that really has none."], "caution": "Some of these results are doubtful; see the notes after them.", "values": {"electron_mass_mₑ": 0.94, "electron_masses_by_direction_mₑ": {"along c": 0.9, "along b": 0.92, "along a": 1.0}, "electron_density_of_states_mass_mₑ": 0.57, "effective_density_of_conduction_states_at_300_K_per_cm3": 1.1e+19, "conduction_bottom_at": "zone-boundary point k = (0, 0, 1)", "distance_to_the_next_conduction_band_of_its_spin_eV": 0.41, "distance_to_the_conduction_bottom_of_the_other_spin_eV": 0.18, "hole_mass_mₑ": 2.5, "hole_masses_by_direction_mₑ": {"along c": 1.6, "along b": 3.4, "along a": 3.5}, "hole_density_of_states_mass_mₑ": 3.8, "effective_density_of_valence_states_at_300_K_per_cm3": 1.9e+20, "valence_top_at": "near k = (0, 0.25, 0.19)", "distance_to_the_next_valence_band_of_its_spin_eV": 1.44, "distance_to_the_valence_top_of_the_other_spin_eV": 0.09}, "structure": {"cell": {"a": 5.712, "b": 5.751, "c": 8.731}, "sites": [["Mg", "2a", 0, 0, 0], ["Mn", "4c", 0.2438, 0, 0.3648], ["Mn", "4d", 0, 0.2451, 0.6133], ["O", "4c", 0.223, 0, 0.5814], ["O", "4c", 0.2744, 0, 0.138], ["O", "4d", 0, 0.2148, 0.3618], ["O", "4d", 0, 0.2763, 0.8646]], "relaxed_in": "r²SCAN+U (U = 1.7 eV on Mn)", "starting_structure": "a calculated one from the Alexandria database"}, "ground_state": {"method": "r²SCAN+U", "program": "dft", "energy_above_hull_meV_per_atom": 60, "magnetic_order": "ferrimagnetic"}, "notes_on_the_results": {"notes": ["The gap of these bands, 0.82 eV, is well under HSE06's, 2.12, but HSE06 can overstate the gaps of such compounds, so either may be the nearer.", "The remaining notes are on the crystal's structure and ground state.", "Another structure of this formula, one from the Materials Project in space group R-3m, lies 9 meV per atom below the crystal.", "In rougher runs, whose k-points may differ, another magnetic order lies only 2.3 meV per Mn above the one that is given, and has a gap in r²SCAN+U that is about 0.6 eV wider.", "In its magnetic order, a distortion strains the crystal by up to 0.4% and shifts atoms by up to 0.01 Å, which is averaged out in the structure that is given."]}, "run_times": {"this_property": ["r²SCAN+U single point with band energies, 6 runs (13 atoms, 300 k-points, spin-polarised): from 19 s (bands at 112 k-points) to 83 s (bands at 320 k-points) on 16 vCPUs, summing to 4.8 min.", "BoltzTraP2, band interpolation and Boltzmann transport (13 atoms, 5 bands, 613 irreducible k-points): 12 s on 4 vCPUs (AMD EPYC).", "Together these used 77 vCPU-minutes."]}}